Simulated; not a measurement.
{"formula": "Cu2InAlS4", "space_group": "I-42m", "property": "band gap under pressure", "method": {"name": "r²SCAN, from cells of slightly less and more volume with the shape and atoms relaxed, at 0 K", "program": "dft", "known_error": "In our tests of r²SCAN on nine mostly stiff crystals without moments, the gap's dE/d ln V was on average 1.0 eV from the measured one and its dE/dP 7 meV per GPa, though a soft crystal's error per GPa can be many times that."}, "notes": ["The remaining notes are on the crystal's structure and ground state.", "r²SCAN puts Cu's and Ag's filled d levels too high, so such a compound's gap is typically 0.6 to 1.1 eV too narrow, and can close."], "values": {"gap_slope_with_pressure_meV_per_GPa": 50.4, "gap_slope_with_log_volume_eV": -4.11, "least_direct_gap_slope_with_log_volume_eV": -4.11, "hydrostatic_bulk_modulus_GPa": 81.5}, "structure": {"cell": {"a": 5.416, "c": 10.736}, "sites": [["Cu", "4d", 0, 0.5, 0.25], ["In", "2a", 0, 0, 0], ["Al", "2b", 0, 0, 0.5], ["S", "8i", 0.2324, 0.2324, 0.3688]], "relaxed_in": "r²SCAN", "starting_structure": "a calculated one from the Alexandria database"}, "ground_state": {"method": "r²SCAN", "program": "dft", "energy_above_hull_meV_per_atom": 4, "band_gap_eV": 0.89, "magnetic_order": "none"}, "notes_on_the_results": {"notes": ["With 2% less and more volume (steps of 0.02 in ln V), and the shape and atoms relaxed, the pressure changes by +1.71 and −1.55 GPa, which is a bulk modulus of 81.5 GPa. Each 1% of volume changes a by 0.31% and c by 0.39%.", "The r²SCAN gap changes by +83 meV when squeezed and by −81 meV when stretched, so dE/d ln V is −4.11 eV and dE/dP is 50.4 meV per GPa.", "The gap stays direct, so the least direct gap has nearly the same slope."]}, "run_times": {"this_property": ["r²SCAN relaxation in a fixed cell, 5 runs (8 atoms, 245 k-points): from 9 s (1 step) to 17 s (3 steps) on 4 vCPUs (AMD EPYC), summing to 66 s.", "r²SCAN single point with band energies, 3 runs (8 atoms, 147 k-points, bands at 40 k-points): 6 to 7 s each on 4 vCPUs (AMD EPYC), summing to 20 s.", "Together these used 5.7 vCPU-minutes."]}}